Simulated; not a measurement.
{"formula": "BN", "crystal": "cubic BN", "space_group": "F-43m", "property": "how much a point defect lowers the lattice thermal conductivity", "of": {"defect": "Mg on B's site", "site": "4a (0, 0, 0)", "charge": -1, "unpaired_electrons": 0, "guest's_distance_from_that_site_in_r²SCAN_Å": 0.0, "masses_amu": {"Mg": 24.3, "B": 10.8}, "1e20_per_cm3_as_percent_of_the_atoms": 0.059}, "series": ["Defects on B's site in cubic BN, at a charge of −1, as scatterers of heat", "Mg on B's site in cubic BN, at each charge, as a scatterer of heat", "Mg on B's site in different crystals, at a charge of −1, as a scatterer of heat"], "method": {"programs": "VASP 6.6.1 for the forces, phono3py 4.13 for three-phonon scattering and the Boltzmann equation, FourPhonon 1.3 for four-phonon scattering, and our own scripts for the sum over the three lowest branches, isotope scattering (by Tamura's formula), relaxations, force constants and T-matrix", "steps": ["The defect's spin and starting structure were taken from a separate search of ours in VASP, among several structures. By that search's energies in r²SCAN, set against HSE06's band edges, this is its stable charge for Fermi levels from 1.3 to 5.79 eV above the valence-band top, in a gap of 5.79 eV.", "It was relaxed in r²SCAN in supercells of 64 and 216 sites, and from r²SCAN's structure in HSE06 and in PBEsol in 64, each at that method's own lattice constants, in a uniform background charge. Since one k-point can distort a defect in the small supercell, r²SCAN relaxed it there with 4 symmetric ones, and the force that one alone then leaves was taken out of the other two methods' relaxations. Its distances and stretching constants are given for the large supercell in r²SCAN, and for the small one in the other two.", "In each of those, force constants were calculated for the guest and its first neighbours, and for any far-moved or spin-bearing atoms and their neighbours, by moves of ±0.02 Å, with symmetry used for equivalent atoms. In r²SCAN's small supercell that was done for the nearest 17 atoms, out to about the second neighbours, and every method takes the outer ones' part from there. HSE06 and PBEsol take the change from the small supercell to the large one from r²SCAN. Further out, to about 7 Å, the change in the force constants comes from the defect's strain and the pure crystal's third-order constants.", "Each phonon's rate of scattering is the T-matrix's, which holds to all orders for one defect in an endless crystal (after Mingo and others, 2010). It's averaged over the defect's orientations, multiplied by the concentration, and added to the phonon's other rates. A rate that is given for a frequency is a weighted mean over the phonons within about 12% of it, each scaled to it as the fourth power (or within about 20% and as the square, for the pure crystal's). So near a sharp resonance it can be far from the rate at that very frequency. Mass and bonds interfere, so their separate parts don't add up to the whole. A resonance here is a frequency at which one scattering channel's phase shift rises through an odd multiple of π/2, where that channel scatters as strongly as it can. It may be sharp or very broad, and is counted only if the shift goes on by at least 0.1π before it falls back. The shifts are found with the crystal's spectrum smoothed over about 0.2% of its highest frequency, so a resonance that needs a sharper feature of that spectrum, such as a flat band's edge, isn't counted. In 200 tests on coarser grids of frequencies and wavevectors, 96% gave the same result within 3%. In the others the lowest resonance moved by up to 60%, or was found on only one grid.", "The pure crystal was relaxed in each method, at 0 K and with no thermal expansion. HSE06's was relaxed in r²SCAN with the hybrid's change in the forces and stress added, as found in a supercell of 64 atoms.", "Its harmonic force constants come from moving each atom by ±0.02 Å, in r²SCAN in a supercell of 216 atoms. HSE06's and PBEsol's are those, plus the method's own difference from r²SCAN in 64 atoms. Each supercell has one k-point, away from Γ, and a cutoff of 420 eV. The dipoles' long-range part has VASP's Born charges in PBEsol, and the electronic permittivity in r²SCAN from our DFT code. It's multiplied by 0.97 in HSE06 and 0.83 in PBEsol, as fitted to their distant force constants.", "Its third- and fourth-order constants were fitted to the forces in small, randomly shaken supercells, in r²SCAN and in PBEsol. HSE06 has no fit of its own. It takes r²SCAN's, with the third order multiplied by 1.06, the ratio of the two methods' cubic forces in one shaken supercell.", "The conductivity is the lattice's alone, with three-phonon, four-phonon and natural isotope scattering, and is a mean over directions unless one is named. Relaxation times were summed over a mesh of 29,791 wavevectors, except in the three lowest branches, which our own script summed over 6,000 distinct ones that crowd towards Γ. There the three- and four-phonon rates are interpolated, with the three-phonon ones near Γ calculated on meshes two and four times as fine. For longer waves than were calculated, both are taken to fall as the square of the frequency. What the full solution of the Boltzmann equation adds to the relaxation times' result was taken from a mesh of 9,261 wavevectors, and the tunnelling between branches was added."], "known_error": "This method missed our pass mark against measurements at 300 K. For 11 impurities that give few free carriers, r²SCAN's added thermal resistivity is typically off by a factor of 1.6, either way, where the mark was 1.5. The worst three are off by 2.5 to 3, and the conductivity itself typically by 22%. Of 21 pairs of their samples that differ clearly, 15 are in the right order. A twelfth impurity gave no result. It's much worse for dopants that give free carriers. For five in Si, 3C-SiC and GaN, the measured added resistivity is typically four times r²SCAN's, and can be far more, probably because the carriers' own scattering is left out. So these values aren't those of a crystal with that many free carriers. The change in the force constants is cut off beyond the nearest atoms, in every method alike. Against r²SCAN's own forces for a frozen sound wave, on ten dopants, that put the bonds' part of the scattering off by about 10% in the middle of the acoustic band, and by a typical factor of 1.5 (2.7 at worst) at the lowest frequencies tested, either way. Against published calculations of 12 defects, r²SCAN's added resistivity is within 40% for nine. For three shallow dopants it's about two to four times smaller than theirs, which we haven't explained."}, "results": {"r²SCAN": {"mean_conductivity_at_300_K_without_free_carriers_W_per_m_K": {"pure": 788, "1e17 per cm³": 785, "1e18 per cm³": 763, "1e19 per cm³": 638, "1e20 per cm³": 361, "1e21 per cm³": 141}, "defects_per_cm3_that_lower_it_by": {"a tenth": 4e+18, "half": 7.7e+19}, "with_1e20_defects_per_cm3": {"fall_at_300_K_percent": 54, "added_thermal_resistivity_at_300_K_m_K_per_kW": 1.5, "conductivity_at_300_K_with_part_of_the_scattering_W_per_m_K": {"the change of mass alone": 548, "the change of the bonds alone": 397}, "other_conductivities_W_per_m_K": {"at 200 K": {"pure": 1530, "with_defects": 642}, "at 400 K": {"pure": 588, "with_defects": 300}, "at 600 K": {"pure": 414, "with_defects": 248}, "with boundaries that limit free paths to 20 nm, at 300 K": {"pure": 67.5, "with_defects": 55.0}, "with boundaries that limit free paths to 100 nm, at 300 K": {"pure": 216, "with_defects": 130}, "with boundaries that limit free paths to 1000 nm, at 300 K": {"pure": 535, "with_defects": 232}}, "below_which_half_of_the_heat_is_carried_by_relaxation_times_at_300_K": {"frequency_THz": {"pure": 11}, "free_path_nm": {"pure": 270}}, "mean_scattering_rates_of_phonons_at_300_K_per_ns": {"3 THz": {"by_the_defects": 0.21, "by_their_mass_alone": 0.027, "by_their_bonds_alone": 0.17, "in_the_pure_crystal": 5.4}, "4 THz": {"by_the_defects": 0.79, "by_their_mass_alone": 0.092, "by_their_bonds_alone": 0.58, "in_the_pure_crystal": 9.0}, "6 THz": {"by_the_defects": 7.3, "by_their_mass_alone": 0.56, "by_their_bonds_alone": 3.7, "in_the_pure_crystal": 19}, "8 THz": {"by_the_defects": 96, "by_their_mass_alone": 2.4, "by_their_bonds_alone": 19, "in_the_pure_crystal": 27}, "12 THz": {"by_the_defects": 150, "by_their_mass_alone": 32, "by_their_bonds_alone": 230, "in_the_pure_crystal": 39}, "16 THz": {"by_the_defects": 110, "by_their_mass_alone": 71, "by_their_bonds_alone": 130, "in_the_pure_crystal": 69}}}, "lowest_resonance": {"frequency_THz": 9.6}, "the_guest's_neighbours": [{"to": "4 N", "distance_Å": 1.82, "stretching_constant_eV_per_Å2": 20.2}], "B's_neighbours_in_the_pure_crystal": [{"to": "4 N", "distance_Å": 1.56, "stretching_constant_eV_per_Å2": 9.3}], "principal_stiffnesses_against_moving_that_atom_alone_eV_per_Å2": {"Mg": [30.6, 30.6, 30.6], "B in the pure crystal": [33.1, 33.1, 33.1]}}, "HSE06": {"mean_conductivity_at_300_K_without_free_carriers_W_per_m_K": {"pure": 879, "1e17 per cm³": 875, "1e18 per cm³": 849, "1e19 per cm³": 703, "1e20 per cm³": 394, "1e21 per cm³": 155}, "defects_per_cm3_that_lower_it_by": {"a tenth": 3.6e+18, "half": 7.3e+19}, "with_1e20_defects_per_cm3": {"fall_at_300_K_percent": 55, "added_thermal_resistivity_at_300_K_m_K_per_kW": 1.4, "conductivity_at_300_K_with_part_of_the_scattering_W_per_m_K": {"the change of mass alone": 613, "the change of the bonds alone": 437}, "other_conductivities_W_per_m_K": {"at 200 K": {"pure": 1720, "with_defects": 708}, "at 400 K": {"pure": 651, "with_defects": 327}, "at 600 K": {"pure": 460, "with_defects": 271}, "with boundaries that limit free paths to 20 nm, at 300 K": {"pure": 69.4, "with_defects": 56.7}, "with boundaries that limit free paths to 100 nm, at 300 K": {"pure": 226, "with_defects": 136}, "with boundaries that limit free paths to 1000 nm, at 300 K": {"pure": 579, "with_defects": 246}}, "below_which_half_of_the_heat_is_carried_by_relaxation_times_at_300_K": {"frequency_THz": {"pure": 11}, "free_path_nm": {"pure": 310}}, "mean_scattering_rates_of_phonons_at_300_K_per_ns": {"3 THz": {"by_the_defects": 0.21, "by_their_mass_alone": 0.026, "by_their_bonds_alone": 0.17, "in_the_pure_crystal": 4.7}, "4 THz": {"by_the_defects": 0.77, "by_their_mass_alone": 0.087, "by_their_bonds_alone": 0.56, "in_the_pure_crystal": 8.4}, "6 THz": {"by_the_defects": 7.1, "by_their_mass_alone": 0.53, "by_their_bonds_alone": 3.6, "in_the_pure_crystal": 16}, "8 THz": {"by_the_defects": 94, "by_their_mass_alone": 2.2, "by_their_bonds_alone": 19, "in_the_pure_crystal": 23}, "12 THz": {"by_the_defects": 150, "by_their_mass_alone": 29, "by_their_bonds_alone": 240, "in_the_pure_crystal": 35}, "16 THz": {"by_the_defects": 110, "by_their_mass_alone": 69, "by_their_bonds_alone": 130, "in_the_pure_crystal": 65}}}, "lowest_resonance": {"frequency_THz": 9.6}, "the_guest's_neighbours": [{"to": "4 N", "distance_Å": 1.81, "stretching_constant_eV_per_Å2": 21.6}], "B's_neighbours_in_the_pure_crystal": [{"to": "4 N", "distance_Å": 1.56, "stretching_constant_eV_per_Å2": 10.5}], "principal_stiffnesses_against_moving_that_atom_alone_eV_per_Å2": {"Mg": [30.9, 30.9, 30.9], "B in the pure crystal": [34.8, 34.8, 34.8]}}, "PBEsol": {"mean_conductivity_at_300_K_without_free_carriers_W_per_m_K": {"pure": 844, "1e17 per cm³": 841, "1e18 per cm³": 816, "1e19 per cm³": 678, "1e20 per cm³": 380, "1e21 per cm³": 148}, "defects_per_cm3_that_lower_it_by": {"a tenth": 3.7e+18, "half": 7.3e+19}, "with_1e20_defects_per_cm3": {"fall_at_300_K_percent": 55, "added_thermal_resistivity_at_300_K_m_K_per_kW": 1.4, "conductivity_at_300_K_with_part_of_the_scattering_W_per_m_K": {"the change of mass alone": 589, "the change of the bonds alone": 420}, "other_conductivities_W_per_m_K": {"at 200 K": {"pure": 1640, "with_defects": 675}, "at 400 K": {"pure": 626, "with_defects": 315}, "at 600 K": {"pure": 436, "with_defects": 259}, "with boundaries that limit free paths to 20 nm, at 300 K": {"pure": 69.5, "with_defects": 56.8}, "with boundaries that limit free paths to 100 nm, at 300 K": {"pure": 225, "with_defects": 135}, "with boundaries that limit free paths to 1000 nm, at 300 K": {"pure": 566, "with_defects": 242}}, "below_which_half_of_the_heat_is_carried_by_relaxation_times_at_300_K": {"frequency_THz": {"pure": 11}, "free_path_nm": {"pure": 290}}, "mean_scattering_rates_of_phonons_at_300_K_per_ns": {"3 THz": {"by_the_defects": 0.23, "by_their_mass_alone": 0.029, "by_their_bonds_alone": 0.18, "in_the_pure_crystal": 5.2}, "4 THz": {"by_the_defects": 0.85, "by_their_mass_alone": 0.097, "by_their_bonds_alone": 0.61, "in_the_pure_crystal": 9.2}, "6 THz": {"by_the_defects": 8.5, "by_their_mass_alone": 0.6, "by_their_bonds_alone": 4.1, "in_the_pure_crystal": 17}, "8 THz": {"by_the_defects": 130, "by_their_mass_alone": 2.6, "by_their_bonds_alone": 23, "in_the_pure_crystal": 23}, "12 THz": {"by_the_defects": 130, "by_their_mass_alone": 35, "by_their_bonds_alone": 230, "in_the_pure_crystal": 37}, "16 THz": {"by_the_defects": 110, "by_their_mass_alone": 63, "by_their_bonds_alone": 120, "in_the_pure_crystal": 69}}}, "lowest_resonance": {"frequency_THz": 9.3}, "the_guest's_neighbours": [{"to": "4 N", "distance_Å": 1.82, "stretching_constant_eV_per_Å2": 20.7}], "B's_neighbours_in_the_pure_crystal": [{"to": "4 N", "distance_Å": 1.56, "stretching_constant_eV_per_Å2": 10.0}], "principal_stiffnesses_against_moving_that_atom_alone_eV_per_Å2": {"Mg": [29.5, 29.5, 29.5], "B in the pure crystal": [33.0, 33.0, 33.0]}}}, "agreement": "At 300 K, 1e20 of these defects per cm³ lower the mean conductivity by 54% in r²SCAN, 55% in HSE06 and 55% in PBEsol. So the methods agree closely on the added resistivity, whose largest value is 1.08 times the smallest. Beside that of the B that it replaces, the guest's mean stiffness is 8% lower in r²SCAN, 11% lower in HSE06 and 10% lower in PBEsol. In every method the change of the bonds alone scatters more than that of mass. The lowest resonance is at 9.6 THz in r²SCAN, 9.6 THz in HSE06 and 9.3 THz in PBEsol.", "structure": {"host": {"cell_in_Å": {"r²SCAN": {"a": 3.613}, "HSE06": {"a": 3.597}, "PBEsol": {"a": 3.607}}, "sites_in_r²SCAN": [["B", "4a", 0.0, 0.0, 0.0], ["N", "4c", 0.25, 0.25, 0.25]], "starting_structure": "a measured one from the Crystallography Open Database"}, "the_guest's_place_in_r²SCAN_as_fractions_of_the_cell": [0.0, 0.0, 0.0], "nearby_atoms_in_r²SCAN_in_Å_from_the_guest_with_x_along_a_and_y_in_the_plane_of_a_and_b": [["Mg", 0.0, 0.0, 0.0], ["N", 1.05, 1.05, 1.05], ["N", -1.05, -1.05, 1.05], ["N", -1.05, 1.05, -1.05], ["N", 1.05, -1.05, -1.05], ["B", 1.83, 1.83, 0.04], ["B", -1.83, -1.83, 0.04], ["B", -1.83, 0.04, -1.83], ["B", -0.04, 1.83, -1.83], ["B", 1.83, 0.04, 1.83], ["B", -0.04, -1.83, 1.83], ["B", 1.83, -1.83, -0.04], ["B", 0.04, -1.83, -1.83], ["B", 1.83, -0.04, -1.83], ["B", -1.83, 1.83, -0.04], ["B", -1.83, -0.04, 1.83], ["B", 0.04, 1.83, 1.83]]}, "notes": {"on all the methods": ["These values are for this defect alone, spread at random, with no clusters or precipitates. The higher concentrations may be far more than the crystal can dissolve.", "A charged defect comes with free carriers or with other defects that balance its charge, and their own scattering is left out, as is any heat that carriers conduct. For a shallow dopant, the free carriers can scatter more than the dopant does.", "The charge's pull on the ions is included only within the supercell. In 16 tests in r²SCAN, carrying it on to 11 Å by Coulomb's law typically raised the added resistivity by about 10% (from −4 to +21%), so it's probably a little low here, unless other charges screen that pull. The rates at the lowest frequencies typically rose by half, and at most nearly threefold, while some others fell. In 56 more tests it moved the lowest resonance by over 10% in about a tenth, and at most by a factor of two.", "Spin–orbit coupling is left out.", "In r²SCAN, the added resistivity at 1e20 per cm³ changes by 1.6% without the finest mesh of wavevectors, by relaxation times, and by 1% if the second neighbours' own force constants come from the strain alone.", "The pure crystal's own force constants and scattering rates were calculated once beforehand, in 86 core-hours, which the runs below leave out.", "VASP prints its BRMIX warning once in a charged cell's first, rough run, since that starts from neutral atoms' density. That one is harmless."]}, "run_times": ["r²SCAN relaxation in VASP (64 atoms): 121 s on 32 vCPUs (AMD EPYC).", "r²SCAN relaxation in VASP, 2 runs (64 to 216 atoms): 33 to 671 s each on 16 vCPUs (AMD EPYC, Intel Xeon).", "r²SCAN force constants in VASP, 2 runs (64 to 216 atoms): 367 to 2,717 s each on 16 vCPUs (AMD EPYC).", "the change in the force constants, and the supercell's stability, 4 runs: 1 to 3 s each on 4 vCPUs (AMD EPYC, Intel Xeon).", "the T-matrix, and the Boltzmann equation in phono3py, 3 runs: 292 to 388 s each on 16 vCPUs (AMD EPYC, Intel Xeon).", "the scattering's phase shifts, for any resonances, 3 runs: 111 to 147 s each on 16 vCPUs (AMD EPYC).", "HSE06 relaxation in VASP (64 atoms): 127 s on 16 vCPUs (AMD EPYC).", "HSE06 force constants in VASP (64 atoms): 371 s on 16 vCPUs (AMD EPYC).", "PBEsol relaxation in VASP (64 atoms): 34 s on 16 vCPUs (Intel Xeon).", "PBEsol force constants in VASP (64 atoms): 111 s on 16 vCPUs (AMD EPYC)."]}